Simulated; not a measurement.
{"formula": "CaBe2(PO4)2", "space_group": "P2_1/c", "property": "effective masses", "method": {"name": "r²SCAN without spin–orbit coupling or phonons, as the bare bands' conductivity masses, averaged over each edge's carriers at 300 K", "program": "The DFT code and BoltzTraP2 26.3.1", "known_error": "We have no test on bands as narrow as its holes', whose masses depend strongly on the functional, and whose real carriers often hop as small polarons, while in our tests the electrons' masses of 12 semiconductors were 8% off HSE06's."}, "notes": ["A carrier's mass is the harmonic mean over directions.", "The distance to the next band is the least at one k-point, among the states within 0.1 eV of the edge.", "The remaining notes are on the crystal's structure and ground state.", "The gap in r²SCAN is typically 20 to 30% too narrow, by our tests."], "structure": {"cell": {"a": 7.798, "b": 8.796, "c": 8.296, "beta": 90.42}, "sites": [["Ca", "4e", 0.244, 0.086, 0.3856], ["Be", "4e", 0.0698, 0.0781, 0.7667], ["Be", "4e", 0.4292, 0.6946, 0.4447], ["P", "4e", 0.0609, 0.6974, 0.4412], ["P", "4e", 0.4395, 0.0822, 0.7619], ["O", "4e", 0.0031, 0.0887, 0.1926], ["O", "4e", 0.0569, 0.637, 0.8779], ["O", "4e", 0.0688, 0.1902, 0.92], ["O", "4e", 0.2392, 0.6541, 0.4987], ["O", "4e", 0.2589, 0.079, 0.6838], ["O", "4e", 0.4359, 0.193, 0.9039], ["O", "4e", 0.4364, 0.633, 0.8717], ["O", "4e", 0.4951, 0.0746, 0.188]], "relaxed_in": "r²SCAN", "starting_structure": "a measured one from the Crystallography Open Database"}, "values": {"electron_mass_mₑ": 0.56, "electron_masses_by_direction_mₑ": {"at 20° from [101]": 0.53, "at 23° from [10−1]": 0.57, "along b": 0.58}, "electron_density_of_states_mass_mₑ": 0.55, "effective_density_of_conduction_states_at_300_K_per_cm3": 1e+19, "conduction_bottom_at": "Γ", "distance_to_the_next_conduction_band_eV": 0.74, "hole_mass_mₑ": 11, "hole_masses_by_direction_mₑ": {"at 16° from [10−1]": 7.4, "along b": 13, "at 20° from [101]": 17}, "hole_density_of_states_mass_mₑ": 12, "effective_density_of_valence_states_at_300_K_per_cm3": 1e+21, "valence_top_at": "Γ", "distance_to_the_next_valence_band_eV": 0.0}, "ground_state": {"method": "r²SCAN", "program": "dft", "energy_above_hull_meV_per_atom": 0, "magnetic_order": "none"}, "run_times": {"this_property": ["r²SCAN single point with band energies, 5 runs (52 atoms, 3×3×3 k-mesh): from 24 s (bands at 33 k-points) to 95 s (bands at 320 k-points) on 16 vCPUs (AMD EPYC), summing to 6.1 min.", "BoltzTraP2, band interpolation and Boltzmann transport (52 atoms, 10 bands, 451 irreducible k-points): 5 s on 4 vCPUs (AMD EPYC).", "Together these used 98 vCPU-minutes."]}}